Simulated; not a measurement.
{"formula": "Bi2O3", "space_group": "P2_1/c", "property": "the gap and the moments in HISS, a hybrid with two range separations", "method": {"name": "a middle-range hybrid, starting from the crystal as relaxed in r²SCAN", "program": "dft", "run_in": "HISS", "in_general": "HISS has exact exchange only at middle range (Lucero et al., 2012). Spin–orbit coupling and zero-point motion are left out. Allowing for those, in our tests it usually beat HSE06 in main-group semiconductors above 1.5 eV (tetrahedral ones mostly within 0.3), copper and silver halides, and wide-gap ionic crystals, though there it stays too narrow. Narrower gaps were too wide, and transition-metal oxides' by up to 3 eV. The DFT code gives the levels and the moments, and our own scripts find the band edges among them.", "caveats": ["Spin–orbit coupling, which is left out, may narrow this gap. In our tests on 266 insulators with bismuth, pooled over methods from PBE and r²SCAN to hybrids and G₀W₀, it took 0.45 eV off the gap in the median, and up to 1.7.", "The authors of HISS fitted its three parameters partly to the band gaps of a small set of solids, and this crystal may have been among them."]}, "notes": ["The DFT code calculated the crystal as relaxed in r²SCAN, with no atom moved, in HISS, which has exact exchange only at middle range, on PBE: at most 36%, where two electrons are 0.8 Å apart, and none where they meet or are far apart."], "structure": {"cell": {"a": 5.87, "b": 8.222, "c": 7.514, "beta": 112.94}, "sites": [["Bi", "4e", 0.0239, 0.1821, 0.3623], ["Bi", "4e", 0.4589, 0.5419, 0.723], ["O", "4e", 0.232, 0.5288, 0.9911], ["O", "4e", 0.2652, 0.5478, 0.3731], ["O", "4e", 0.277, 0.1963, 0.2084]], "relaxed_in": "r²SCAN", "starting_structure": "a measured one from the Crystallography Open Database"}, "values": {"band_gap_by_HISS_in_eV": 3.84, "excess_of_the_least_direct_gap_over_the_band_gap_by_HISS_in_eV": 0.25}, "notes_on_the_results": {"notes": ["Band gap (HISS): 3.84 eV, indirect, from a point near k = (0.14, 0, −0.52) to Γ. The least direct gap is 4.08 eV, at a point near k = (0.26, 0, 0.28). Spin–orbit coupling, which is left out, may narrow this gap. In our tests on 266 insulators with bismuth, pooled over methods from PBE and r²SCAN to hybrids and G₀W₀, it took 0.45 eV off the gap in the median, and up to 1.7. r²SCAN's own gap is 2.76 eV, and its least direct gap is 2.97 eV. Here k is in the reciprocal axes of the conventional cell."]}, "run_times": {"this_calculation": ["HISS single point with band energies (20 atoms, 36 k-points, bands at 10 k-points): 5.3 min on 16 vCPUs (Intel Xeon)."]}}